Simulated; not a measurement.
{"property": "binding of a point defect to a dislocation", "host": "InP", "host_structure": "zinc-blende", "dislocation": "Lomer edge dislocation", "burgers_vector": "1/2⟨110⟩, 4.18 Å long", "line": "⟨110⟩", "glide_plane": "{001}", "core": "P core", "form": "5/7 ring (rings as seen along the line)", "defect": "interstitial Ni", "definition": "The defect's energy in the perfect crystal less that at its best place found at the core, each over the same cell without it, so that a positive value means attraction. The defect is defined by the atoms added and removed, and may take any shape. The main value has the Fermi level at the middle of each method's own gap, and on each side the charge that HSE06 makes stable there, among those found. The cores' own bands keep their filling.", "cell": "A periodic cell of 560 atoms, 16.7 Å long along the line, has two straight dislocations of opposite sign. Each lies 21 Å from the nearest other, and the cell was strained to cancel its mean stress, except along the line. The two cores are chemically unlike, and can carry opposite charges, which shifts each one's electrostatic potential. One dislocation takes the defect.", "method": "Plane-wave PAW DFT in our DFT code, at 0 K, with no vibrations or spin–orbit coupling. Every run has a cutoff of 330 eV (the middle of its fade, and below the program's default for many elements) and Gaussian smearing of 0.01 eV. r²SCAN relaxed the structures, at its own lattice. The values in HSE06 and a dielectric-dependent r²SCAN hybrid (10.3% exact exchange, which is 1/ε∞ in r²SCAN) are single points on those. Each supercell's energy follows our DFT code's search for lower electronic states, magnetic ones included. The reference is a perfect supercell of 576 atoms with the same length along the line. Forces are under 0.02 eV/Å, at the k-point (¼, ¼, ¼). Charged cells have Kumagai and Oba's correction, with r²SCAN's static permittivity (a mean of 12.7), and the two cells are aligned by the potential at the atoms farthest from the cores. A charge counts only where our own test finds its carriers bound to the defect, and not spread through the cell or along a core. A carrier that only a hybrid's own relaxation would trap is missed.", "search": "At the core the learned potential PET-OMat made 96 relaxations, from unlike hollows and other places and from random leaps. At each charge of the main search another learned potential relaxed 76 starts. In 72 more in all, the interstitial had changed places with a near atom. DFT relaxed 11 structures: the lowest of those, and at other charges its own lowest. The perfect crystal was searched likewise, with 9 in DFT.", "known_errors": "This kind of calculation missed its small check against measurements. In Si, r²SCAN binds neutral O 44% and neutral B 90% more strongly than measured, and neutral Au 53% more weakly, though measurements average over sites. A weaker check of sites, mostly against images of nitride alloys, passed with 9 of 10: in eight cases in GaN, AlN and diamond (four from one experiment) r²SCAN puts the solute on the observed side of the core, as its size alone would, and in GaN it picks the dislocation that gathers more Al, but not the one that gathers more Mg. Binding energies in other hosts, and the charge levels, are unchecked. In 15 repeats, a cell with 1.8 times the atoms changed r²SCAN's binding by 0.025 eV (3%) on average, and by up to 0.08 eV (20%) for a charged dopant in GaAs. In 5, a longer line changed it by 0.016 eV (1%) on average. In 29 random cases, two searches from different seeds, one twice as wide and neither with exchanges of atoms, gave main values within 0.05 eV in 25. For a vacancy and an interstitial in SiC they differed by 0.6 and 0.7 eV (19 and 66%). In 6 cases the energy at some charge differed by over 0.1 eV, so the other charges and the levels are less sure. On 67 bindings in 14 semiconductors, r²SCAN in VASP differed by 0.024 eV (2%) on average, and at most by 0.18 eV (43%), for Cu in InP. That leaves out five in which VASP ended in another spin state, and those in which it gave no value. In 58 tests of r²SCAN, PBEsol and RPBE on small cells, these settings gave forces within 0.5% of those at 600 eV with the default cores.", "doubts": ["A charged defect's binding here includes the electrostatic potential of a charged line, which depends on the distance to the other core, and in a real crystal on its screening.", "Some of these results are doubtful; see the notes after them."], "charge": {"at_the_core": 1, "in_the_perfect_crystal": 1}, "by_place": {"about": "r²SCAN's binding at each unlike place that it relaxed, with the charge 0 there and in the perfect crystal. ", "columns": ["x from the core's middle (Å)", "y", "the clean site's volume (% over the crystal's)", "nearest atoms", "binding (eV)"], "rows": [[9.8, -1.2, 0.9, "3 P + 3 In at 2.28–2.67 Å", 0.52], [-1.6, -1.0, 2.2, "3 P + 3 In at 2.28–2.70 Å", 0.5], [-7.0, 0.2, 0.6, "2 P + 3 In at 2.19–2.71 Å", 0.45], [-3.0, 0.4, -0.5, "2 P + 2 In at 2.14–2.53 Å", 0.41], [0.8, -7.3, 8.3, "3 P + 2 In at 2.28–2.60 Å", 0.16]]}, "structures_in_r²SCAN": {"about": "Of the main states. Atoms are given in Å from the guest, with z along the line, and at the core y normal to {001}. The crystal's nearest neighbours are 2.56 Å apart. An interstitial's clean site is the six nearest atoms of the clean cell. A Löwdin charge depends on its basis, and suits only a comparison of the two places.", "clean_core": {"period_ang": 4.18, "in_8.35_ang_of_line": {"rings_of_3_4_5_or_7_atoms": {"5": 4, "7": 4}, "atoms_without_their_four_usual_neighbours": {"P bonded to 3 In and 1 P": 4}}, "shortest_and_longest_bonds_ang": {"In–P": [2.47, 2.72], "P–P": [2.23, 2.23]}, "least_and_greatest_bond_angle_deg": [92, 129]}, "at_the_core": {"ang_from_the_core's_middle": 9.8, "side": "away from the extra half-plane (stretched)", "clean_site's_Voronoi_volume_percent_over_the_crystal's": 0.9, "electron's_potential_energy_at_the_clean_site_over_the_far_atoms'_eV": -0.03, "nearest_atoms": "3 P + 3 In at 2.26–2.74 Å", "host_atoms_that_moved_over_0.3_bonds": 0, "Lowdin_charge_e": 0.62, "moment_added_to_the_cell_muB": 1.0, "guest's_Hirshfeld_moment_muB": 0.5, "charge_correction_eV": 0.05, "atoms": ["Ni 0.00 0.00 0.00", "P -0.59 0.88 2.00", "P 1.00 -2.04 -0.02", "P -0.59 0.88 -2.02", "In 0.03 2.59 -0.01", "In 1.59 -0.60 2.13", "In 1.58 -0.60 -2.16", "In -2.81 -0.63 2.08", "In -2.81 -0.63 -2.10", "P -3.15 -2.10 -0.01", "In -1.12 -3.63 -0.01", "P 3.71 0.92 2.09", "P 3.71 0.92 -2.11", "P -2.05 3.94 -0.01", "P 2.19 3.96 -0.01"]}, "in_the_perfect_crystal": {"nearest_atoms": "3 P + 3 In at 2.27–2.75 Å", "host_atoms_that_moved_over_0.3_bonds": 0, "Lowdin_charge_e": 0.66, "moment_added_to_the_cell_muB": 1.0, "guest's_Hirshfeld_moment_muB": 0.64, "charge_correction_eV": 0.05, "atoms": ["Ni 0.00 0.00 0.00", "P -1.53 1.09 -1.27", "P 1.97 1.09 0.73", "P -0.37 -2.22 0.74", "In -1.61 -1.58 -1.46", "In 0.95 2.05 -1.47", "In 2.16 -1.54 0.71", "P -1.59 1.12 2.86", "In -2.80 1.98 0.78", "In 0.82 1.98 2.86", "In -1.60 -1.43 2.86", "P -0.34 -2.34 -3.50", "P 2.09 1.11 -3.51", "P 3.30 -2.33 -1.40", "In 2.06 -1.45 -3.46"]}}, "notes_on_the_results": {"doubts": ["So whatever happens over about 5 Å from a core may owe more to the cell than to a lone dislocation."]}, "run_times": ["r²SCAN relaxation of the host alone in the dipole's cell, with a search for lower electronic states, in our DFT code (560 atoms): 52 s on one H200.", "a search of a defect's sites and shapes, with the learned potential PET-OMat, 2 runs (560 to 576 atoms): 179 to 237 s each on 16 vCPUs (Intel Xeon, Intel Xeon 6975P-C).", "r²SCAN relaxation of the defect in the dipole's cell, with a search for lower electronic states, in our DFT code, 11 runs (561 atoms): 73 to 154 s each on one H100.", "relaxations with a learned potential, and not DFT, 13 runs (561 to 577 atoms): 6 to 20 s each on one shared H100.", "HSE06 single point of the defect in the dipole's cell, with a search for lower electronic states, in our DFT code, 2 runs (561 atoms): 153 to 483 s each on one H100.", "HSE06 single point of the host alone in the dipole's cell, with a search for lower electronic states, in our DFT code (560 atoms): 99 s on one H200.", "r²SCAN relaxation of carriers that the clean core traps, in the dipole's cell, with a search for lower electronic states, in our DFT code, 2 runs (560 atoms): 76 to 107 s each on one H200.", "dielectric-dependent r²SCAN hybrid single point of the defect in the dipole's cell, with a search for lower electronic states, in our DFT code (561 atoms): 296 s on one H100.", "dielectric-dependent r²SCAN hybrid single point of the host alone in the dipole's cell, with a search for lower electronic states, in our DFT code (560 atoms): 132 s on one H200.", "r²SCAN relaxation of the host alone in the perfect supercell, with a search for lower electronic states, in our DFT code (576 atoms): 46 s on one H100.", "r²SCAN relaxation of the defect in the perfect supercell, with a search for lower electronic states, in our DFT code, 9 runs (577 atoms): 73 to 210 s each on one H100.", "HSE06 single point of the defect in the perfect supercell, with a search for lower electronic states, in our DFT code, 3 runs (577 atoms): 167 to 693 s each on one H100.", "HSE06 single point of the host alone in the perfect supercell, with a search for lower electronic states, in our DFT code (576 atoms): 111 s on one H200.", "dielectric-dependent r²SCAN hybrid single point of the defect in the perfect supercell, with a search for lower electronic states, in our DFT code (577 atoms): 520 s on one H100.", "dielectric-dependent r²SCAN hybrid single point of the host alone in the perfect supercell, with a search for lower electronic states, in our DFT code (576 atoms): 148 s on one H200."]}